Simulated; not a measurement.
{"property": "adsorption energy", "adsorbate": "BH3", "adsorbate_name": "borane", "adsorbate_formula": "H3B", "surface": "bare anatase TiO₂(101)", "series": ["Adsorption of compounds of B on bare anatase TiO₂(101), changing the ligands", "Adsorption of BH3 on bare oxides, changing the oxide"], "definition": "The energy of the slab with one adsorbate, less those of the relaxed clean slab and the free adsorbate, so that a negative one means binding. It has no zero-point, thermal or spin–orbit term.", "method": "Plane-wave PAW DFT, with a dipole correction and Gaussian smearing of 0.01 eV, extrapolated to none. r²SCAN+rVV10 relaxed the slabs at a cutoff of 570 eV with the Γ point. rev-vdW-DF2, RPBE-D3, HSE06-D3 and ωB97M-V are self-consistent single points on those structures, at 510 eV (570 for ωB97M-V). D3 is the dftd3 library's, with zero damping for RPBE and Becke–Johnson damping for HSE06. The free adsorbate is in a box, at Γ. The DFT code's cutoffs are the middle of a smooth edge, and its single points have its search for lower electronic states. The slab's runs have no spin, and that with the adsorbate was tested for a magnetic state.", "slab": "The slab was cut from the bulk crystal, with 4 corrugated layers, of which the lowest is held. Its back is bare and relaxed. Its cell has 96 O and 48 Ti, and one adsorbate on one side, which is 0.86 per nm².", "search": "The learned potential PET-MAD with D3 proposed poses from 80 starts and 48 further moves. DFT took a few steps in 6 trials, and went on to relax 2. The search was for the whole molecule, and didn't look for its reactions, whose products may lie much lower. Starts were put in contact, so a barrier may lie between the gas and a structure here.", "known_errors": "Against 25 measured energies of small molecules on bare MgO, TiO₂ and ZnO, r²SCAN+rVV10 passed our check. It missed them by 0.12 eV on average (20% of their mean), always binding too strongly, and changes between like cases by 0.08 eV (23%). The other methods' errors in the energies were 9% in rev-vdW-DF2, 17% in RPBE-D3, 24% in HSE06-D3 and 19% in ωB97M-V. None of those adsorbates had B, so this case counts as unchecked. In 76 adsorptions of molecules on silicon and, less often, its oxide and nitride, mostly weak ones, the mean differences from our values corrected to CCSD(T) were 8% (0.05 eV) for r²SCAN+rVV10, 10% for rev-vdW-DF2, 12% for ωB97M-V, 15% for RPBE-D3 and 17% for HSE06-D3. In 70 random cases, two searches that were at least as thorough as this one differed by over 0.05 eV in five (by up to 1.2 eV, or about 50%), and in a sixth only one of them found a minimum with the molecule whole. So a lower structure is missed in a few per cent or more. In 25 cases, 1.3 to 2 times the area moved the energy by 0.02 eV on average (1%), and 0.19 at most. In 27 cases on nine crystalline faces, a slab half as thick again moved it by 0.01 eV on average (1%) and 0.08 at most, but on rutile TiO₂(110) the thickness moved it by up to 0.3 eV (12%).", "notes": ["The energies count from a single molecule, but its vapour can be largely dimers or larger clusters, from which it would bind less strongly."], "adsorption_energy_eV": {"r²SCAN+rVV10": -1.58, "rev-vdW-DF2": -1.46, "RPBE-D3": -1.34, "HSE06-D3": -1.66, "ωB97M-V": -1.42}, "agreement": "The 5 functionals agree on the sign. They span 0.32 eV, or 20% of r²SCAN+rVV10's value.", "the_same_from_half_of_B2H6_eV": {"r²SCAN+rVV10": -0.5, "rev-vdW-DF2": -0.43, "RPBE-D3": -0.32, "HSE06-D3": -0.57, "ωB97M-V": -0.46}, "log10_of_the_desorption_rate_per_s": {"about": "Only an estimate, which takes the binding energy for the barrier. Its prefactor of 1e15 per second is assumed, and could be off by two or three powers of ten. Each 0.1 eV of error in the energy is about another, and r²SCAN+rVV10 mostly binds too strongly, so the true rate is probably higher, and may lie outside the range. A reaction may come first.", "150 °C": {"r²SCAN+rVV10": -4, "range_over_the_functionals": [-5, -1]}, "300 °C": {"r²SCAN+rVV10": 1, "range_over_the_functionals": [0, 3]}}, "in_r²SCAN+rVV10": {"geometry": {"about": "A bond here is a distance within 0.4 Å of the sum of two covalent radii, or 0.3 Å with H.", "binding": "1 of its H is bonded to 1 Ti of the surface; its B is bonded to 1 O of the surface.", "bonds_to_the_surface": {"adsorbate H (which had bonds to 1 B) to surface Ti (which had bonds to 5 O)": {"ang": [1.89], "bond_index_ICOBI": [0.23]}, "adsorbate B (which had bonds to 3 H) to surface O (which had bonds to 2 Ti)": {"ang": [1.49], "bond_index_ICOBI": [0.81]}}, "height_of_its_lowest_B_over_the_outermost_O_ang": 1.39, "its_most_changed_bonds_free_and_adsorbed_ang": {"B–H": [[1.191, 1.301], [1.19, 1.204], [1.19, 1.204]]}, "angles_free_and_adsorbed_deg": {"at its bonded B": [[120.0, 120.0, 120.0], [104.2, 104.3, 119.4]]}, "largest_move_in_the_slab_but_for_H_ang": {"O": 0.12}, "shortest_distance_to_its_periodic_images_ang": 8.92}, "parts_of_the_energy_eV": {"straining_the_slab": 0.42, "straining_the_adsorbate": 1.12, "joining_the_two_in_those_shapes": -3.12}, "rVV10's_term_within_the_whole_eV": -0.14, "bader_charges_e": {"net_on_the_adsorbate's_atoms": 0.19, "at_its_closest_bonds_before_and_after": {"adsorbate H (which had bonds to 1 B)": [-0.64, -0.57], "surface Ti (which had bonds to 5 O)": [2.29, 2.28], "adsorbate B (which had bonds to 3 H)": [1.93, 1.97], "surface O (which had bonds to 2 Ti)": [-1.04, -1.31]}}, "dipole_of_the_free_adsorbate_debye": 0.0, "shift_of_the_vacuum_level_on_adsorption_eV": 0.39, "vibrations": {"about": "Harmonic and unscaled. The slab is fixed but for atoms bonded to the adsorbate (unless 6.5 or more times as heavy as their partner), so some modes are partly the slab's. The zero-point change is with all of it fixed. The adsorbed list has only modes with over 12% of their kinetic energy on the adsorbate. Modes against the surface are rough, and those under 100 cm⁻¹ aren't listed.", "free_per_cm": [2690, 2689, 2552, 1195, 1195, 1156], "adsorbed_per_cm": [2556, 2482, 1939, 1450, 1163, 1018, 994, 903, 889, 473, 386, 261, 110], "change_of_zero_point_energy_on_adsorption_eV": 0.15}, "other_relaxed_structures": [{"binding": "Its B is bonded to 1 O of the surface.", "closest_bonds": ["adsorbate B (which had bonds to 3 H) to surface O (which had bonds to 2 Ti), 1.56 Å"], "energy_from_the_same_zero_eV": -1.06}], "structure": {"about": "In Å, from the slab's nearest atom, with z along the outward normal.", "cell_ang": [[11.325, 0.0, 0.0], [0.0, 10.247, 0.0], [0.0, 0.0, 30.0]], "adsorbate": ["B 0.01 -0.67 1.33", "H -1.03 -0.51 1.92", "H 0.01 -1.93 1.02", "H 1.05 -0.51 1.91"], "nearest_atoms_of_the_slab": ["O 0.00 0.00 0.00", "Ti 0.00 -1.79 -0.86", "O 1.91 -2.19 -0.75", "O -1.90 -2.19 -0.75", "O 0.00 -3.63 -1.48", "Ti 0.00 1.08 -1.52", "O 3.78 -0.09 -0.06", "O -3.77 -0.09 -0.07", "O 0.00 -0.70 -2.37", "Ti 1.92 -4.04 -1.49", "Ti -1.91 -4.04 -1.49"]}}, "orbital_levels_from_the_vacuum_eV": {"about": "A thin slab's edges differ from a thick crystal's, and may be those of either face. An empty level within 1.2 eV of the vacuum is left out.", "r²SCAN+rVV10": {"clean_slab_over_the_whole_zone": {"highest_filled": -7.73, "lowest_empty": -4.96}, "free_adsorbate": {"highest_filled": -8.79, "lowest_empty": -2.52}, "clean_slab_on_the_mesh": {"highest_filled": -7.85, "lowest_empty": -4.96}, "with_the_adsorbate_on_the_mesh": {"highest_filled": -7.45, "lowest_empty": -5.35, "shares_of_those_on_the_adsorbate": [0.65, 0.0]}}, "HSE06": {"clean_slab_over_the_whole_zone": {"highest_filled": -8.46, "lowest_empty": -4.55}, "free_adsorbate": {"highest_filled": -9.52, "lowest_empty": -2.35}, "clean_slab_on_the_mesh": {"highest_filled": -8.58, "lowest_empty": -4.55}, "with_the_adsorbate_on_the_mesh": {"highest_filled": -8.09, "lowest_empty": -4.96, "shares_of_those_on_the_adsorbate": [0.68, 0.0]}}}, "runs_below": "They are those on the slab with its adsorbate, and any that ran out of memory. The references' had like inputs, and are left out with their warnings. The first steps were stopped after six on purpose, which the DFT code can call a failure.", "run_times": ["search for poses with the learned potential PET-MAD-S 1.6.0 and D3 (148 atoms): 1,256 s on 16 vCPUs (AMD EPYC).", "r²SCAN+rVV10 first steps from several poses in the DFT code, 2 runs (148 atoms): 372 to 774 s each on 8 vCPUs (Intel Xeon).", "r²SCAN+rVV10 relaxation (148 atoms): 85 s on 8 vCPUs (AMD EPYC).", "r²SCAN+rVV10 forces at displaced structures, for vibrations, in the DFT code (148 atoms): 1,744 s on 8 vCPUs (Intel Xeon).", "r²SCAN+rVV10 single point, 2 runs (148 atoms): 265 to 431 s each on 8 vCPUs (AMD EPYC, Intel Xeon).", "rev-vdW-DF2 and RPBE single points (148 atoms): 44 s on 8 vCPUs (AMD EPYC).", "HSE06 single point (148 atoms): 615 s on 8 vCPUs (AMD EPYC).", "run in the DFT code that needed more memory: 726 s on 8 vCPUs (AMD EPYC).", "ωB97M-V single point (148 atoms): 893 s on 16 vCPUs (AMD EPYC)."]}